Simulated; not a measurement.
{"formula": "Mg2Pt3O8", "space_group": "C2/m", "property": "point defect", "of": {"defect": "Cl on O's site", "site": ["O", "4i", 0.3961, 0, 0.6274]}, "method": {"name": "r²SCAN supercell at one k-point, searched from several starting structures in PBEsol, relaxed in VASP, given its energies by single points in our DFT code, corrected for its size, and set against HSE06's band edges", "program": "VASP 6.6.1 for the supercells' structures, with our DFT code for their energies, our DFT code for the band edges and the permittivity, and pydefect 0.10.1 for the correction", "known_error": "Twenty donors' levels were 0.15 eV from measured ones on average, but the seven deeper than 0.1 eV were 0.4 off and the worst 1.4; formation energies were 0.5 eV off for Schottky and Frenkel pairs, nearly all in halides, and a like calculation of neutral oxygen vacancies was 0.8 eV off. All those tests but the oxygen vacancies' had VASP's energies for the supercells, and not our DFT code's. The cells weren't relaxed again in our DFT code, which would usually change the energies only slightly. A capture's relaxation and emission peak are more sensitive to that."}, "notes": ["Each charge's spin was chosen at a k-point that splits degenerate levels, and in PBEsol unless another came close there, so a higher one may be the true one. Only the nearest neighbours are listed, so longer bonds may be left out. In such a compound of Pt, HSE06's gap may be too wide as well as too narrow, and the levels' depths err with it. The edges' error also passes into the formation energies of charged states, and of those with a shallow or localised carrier.", "The remaining notes are on the crystal's structure and ground state.", "In our tests on compounds of Rh, Ir, Pd, Pt or Au with oxygen or a halogen, the gap in r²SCAN was typically 30 to 50% narrower than HSE06's, which may itself be too wide."], "caution": "Some of these results are doubtful; see the notes after them.", "structure": {"cell": {"a": 9.634, "b": 6.03, "c": 5.297, "beta": 100.75}, "sites": [["Mg", "4i", 0.2976, 0, 0.9202], ["Pt", "2a", 0, 0, 0], ["Pt", "4h", 0, 0.2516, 0.5], ["O", "4i", 0.1046, 0, 0.3645], ["O", "4i", 0.3961, 0, 0.6274], ["O", "8j", 0.1224, 0.2276, 0.8574]], "relaxed_in": "r²SCAN", "starting_structure": "a calculated one from the Alexandria database"}, "values": {"host_band_gap_eV": 3.04, "stable_charges": [1, 0], "further_charges_may_be_stable": true, "transition_levels": [{"charges": "+1/0", "above_valence_band_eV": 2.07, "below_conduction_band_eV": 0.97}], "formation_energy_with_fermi_level_at_valence_band_top_eV": {"+1": 1.28, "0": 3.35}, "formation_energy_with_fermi_level_in_mid_gap_eV": 2.8, "growth_for_these_energies": {"chemical_potentials_from_elements_at_0_K_eV": {"Cl": -1.2, "O": -0.38}, "in_equilibrium_with": ["the phases into which the crystal would decompose, in its place", "Cl₂ gas at 1000 K and 1 bar", "solid PtO₂ from the Materials Project", "solid Mg₂PtO₄ (structure by analogy)", "solid MgPt₃O₆ from the Materials Project"]}, "unpaired_electrons": {"+1": 0, "0": 1}, "capture_of_a_carrier": {"charge_before": 0, "captures": "hole", "zero_phonon_line_eV": 2.07, "relaxation_energy_eV": 0.42, "mean_phonon_energy_meV": 59, "huang_rhys_factor": null, "classical_barrier_to_nonradiative_capture_eV": null, "emission_peak_if_radiative_eV": 1.65, "emission_width_at_300_K_eV": 0.41}}, "ground_state": {"method": "r²SCAN", "program": "our DFT code", "energy_above_hull_meV_per_atom": 35, "magnetic_order": "none"}, "notes_on_the_results": {"notes": ["Charges from +1 to −1 were calculated, in a supercell of 78 atoms whose images lie 9.6 Å apart. There, at one mean-value k-point, away from Γ, VASP relaxed 14 defect structures with PBEsol, and then, with r²SCAN, the best at each charge that the defect held. A relaxation stops, often at its first step in the second functional, once it is predicted to gain under 4 meV more in the first or 8 meV in the second, and that gain is counted. One that runs out of steps may have up to 50 meV left. The size correction (after Kumagai and Oba) uses a static permittivity of 7.3 to 10.3 by axis. Of three sites it is on the one that is lowest at a charge of +1, by 0.30 and 0.55 eV in PBEsol. Its other charges were started only there, and on another site its levels may differ.", "Aligned by the mean electrostatic potential, HSE06's valence-band top lies 0.91 eV below r²SCAN's, and its conduction-band bottom 0.44 eV above r²SCAN's, whose gap is 1.69 eV with the supercell's settings. These values leave out spin–orbit coupling, which widens the ground state's gap by 0.04 eV. Unless it is said below, a deep level stays put while those edges move, so its depth changes by that edge's shift.", "The formation energies and levels are from single points in our DFT code with r²SCAN, at the same k-point, on the structures that VASP relaxed: the perfect cell's and the defect's at charges of +1, 0 and −1. The elements' energies are our DFT code's too, as the chemical potentials are. The structures, the spins, the orbitals that decide which states count and the relaxation that follows a capture are VASP's. So are r²SCAN's own gap and band edges above.", "At a charge of +1, it has 2 Pt at 2.30 Å, 1 Mg at 2.48 Å and 1 O at 2.64 Å, where O had 1 Mg at 1.96 Å and 2 Pt at 1.99 Å, and lies 0.4 Å off the site, and one Mg atom has moved 0.8 Å away from the defect's site. At a charge of 0, with one unpaired electron and 57% of the atoms' spin on two Pt, it has 2 Pt at 2.33 Å, 1 Mg at 2.39 Å and 1 O at 2.59 Å, where O had 1 Mg at 1.96 Å and 2 Pt at 1.99 Å, and lies 0.5 Å off the site, and one Mg atom has moved 0.7 Å away from the defect's site. At a charge of −1, with two unpaired electrons and 61% of the atoms' spin on two Pt, it has 1 Mg at 2.28 Å, 2 Pt at 2.46 Å and 1 O at 2.54 Å, where O had 1 Mg at 1.96 Å and 2 Pt at 1.99 Å, and lies 0.6 Å off the site.", "By these energies the crystal can't form from O₂ at 1000 K and 1 bar (−1.10 eV for O), so, of the growths that its competing phases allow, the one that needs the least of that gas is taken, whether or not it is the best. These energies put the crystal 35 meV per atom above its competing phases of other formulas, so it is taken as level with them, which narrows the chemical potentials' range or fixes them.", "At a charge of 0 the defect can capture a hole from the valence-band top, which frees 2.07 eV. The atoms then move, by 1.2 amu^½ Å in mass-weighted distance, and give 0.42 eV to phonons, so the emission peaks at 1.65 eV. Of that relaxation, 0.13 eV is the correction for the cell's size, mostly for the ions' polarisation beyond it. The motion and its forces are only those within the cell. By the forces that set off that motion, the phonons' mean energy is 59 meV. That makes the band 0.37 eV wide at half its height in the cold, and 0.41 eV at 300 K. The classical barrier to capture and the Huang–Rhys factor are too sensitive to the small forces that were left on the initial structure to be given. Any error in HSE06's gap passes into these energies. Stiff modes rule the phonons' mean energy, so a Huang–Rhys factor made from it would be a lower bound. In our tests in GaN, this method's emission peaks were 0.15 to 0.9 eV too low.", "At a charge of −1, but for the move of the conduction-band bottom to HSE06's, electrons are bound hardly more deeply than in the perfect crystal, if at all, and may lie on the host. So that charge isn't counted. Whether a charge more negative than 0 is stable isn't known, since that turns on an energy that this method can't give.", "These numbers aren't settled, and are only for information. With the Fermi level at the valence-band top, the formation energy came out at 5.84 eV at a charge of −1. Counted from the valence-band top, the runs put the level (0/−1) at 2.49 eV.", "The supercell's shape and volume were held, and the strain around this Cl reaches its images, so the formation energies may be too high or too low.", "The remaining notes are on the crystal's structure and ground state.", "Another structure of this formula, one built by analogy with a form of Ca₂Pt₃O₈, in space group R-3m, lies 8 meV per atom below the crystal."]}, "run_times": {"this_property": ["Our DFT code, r²SCAN single point (13 atoms, 72 k-points): 11 s on 4 vCPUs (Intel Xeon).", "Our DFT code, HSE06 single point with band energies (13 atoms, 75 k-points, bands at 6 k-points): 98 s on 16 vCPUs (Intel Xeon).", "Our DFT code, r²SCAN single point with band energies (13 atoms, 135 k-points, bands at 4 k-points): 14 s on 4 vCPUs (Intel Xeon).", "Our DFT code, r²SCAN DFPT Γ-point phonons, permittivity and Born charges with their ground state (13 atoms, 5×5×5 k-mesh, further k-points of its own for the field's response): 51 s on 16 vCPUs (AMD EPYC).", "pydefect, finite-size charge corrections, 16 runs: 1 to 2 s each on 4 vCPUs, summing to 31 s.", "Our DFT code, r²SCAN single point, 4 runs (78 atoms, 1 k-point): from 41 s to 88 s (spin-polarised) on 4 vCPUs (Intel Xeon), summing to 4.3 min.", "Its runs, timed or not, include those on the perfect crystal, and any on an element, but not those behind its hull of competing phases."]}}